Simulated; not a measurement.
{"molecule": "TiOCl", "what": "How chlorooxotitanium ionises, takes up an electron and breaks into ions, in the gas", "formula": "ClOTi", "about": "Each species is calculated as one molecule in vacuum, in its lowest form found. Molecules are chosen to fill series, and some have never been made.", "series": ["The ions of MOCl, in the gas", "The ions of Ti(O)X, in the gas", "The ions of TiOClₙ, in the gas", "Ions by the loss of O from MOCl, in the gas", "Ions by the loss of O from Ti(O)X, in the gas", "Ions by the loss of O from TiOClₙ, in the gas", "Ions by the loss of Cl from MOCl, in the gas", "Ions by the loss of X from Ti(O)X, in the gas"], "method": {"program": "PySCF 2.15.1, with density fitting. Our own code converges most of its orbitals, by direct minimisation, moves the atoms, and does some of its sums in a faster order.", "structures": "Relaxed in ωB97X-D3(BJ) and def2-TZVP (def2-SVP on C and H past 12 atoms), with core potentials beyond Kr, and with diffuse s and p functions for an anion. Differences of its forces gave the harmonic vibrations. Hirshfeld's charges and spins rest on spherical, spin-restricted Hartree–Fock atoms in their ground configurations, with fractional fillings.", "search": "A neutral's shapes, conformers and spins were searched with the learned potential OrbMol-v2, and then with DFT. Each ion was relaxed in its likely spins, first in def2-SVP, from the neutral's structure, from forms that the potential proposed and, with up to 8 atoms, from stretched and bent ones. It's the lowest form that any start reached, even if its bonds changed. Other isomers weren't searched for, and may lie lower.", "energies": "Differences of single points on those structures, with all electrons and scalar relativity (X2C), in x2c-TZVPPall with diffuse s, p and d functions (on H, x2c-TZVPall with a diffuse s). Each electronic state is the lowest found in ωB97X-D3(BJ), and the other methods start from it. Open shells are unrestricted, and so is a singlet where that was found to lower it. The main method is ωB97M-V, whose VV10 term is added after convergence, and B2GP-PLYP is a double hybrid. Each species has the spin that is lowest in ωB97M-V, unless all three other functionals put another lower. PBE0, and r²SCAN more so, tend to spread a hole or an extra electron too widely, which makes such ions too stable. An anion counts only if it holds its electron, in ωB97M-V and at its own structure, since the energy of one that doesn't depends on the basis.", "CCSD(T)": "On BHandHLYP's determinant of the same state, in x2c-QZVPPall with diffuse s to f functions (on H, x2c-TZVPPall with diffuse s and p). The empty orbitals are cut to the natural ones with fillings over about 10⁻⁴, and MP2 adds the rest. The valence is correlated, with the outer core of groups 1 to 12 and the filled d shell of groups 13 and 14. It isn't extrapolated to a complete basis.", "shared_terms": "Every method's value includes the same spin–orbit shift, from two-component X2C with Boettger's screening, in a split-valence basis, with 30% exact and 70% non-collinear Slater exchange, whose spin part is scaled where a transition metal's spin would otherwise change. In tests that scaling itself lowered a state by up to 0.14 eV (2% of an ionisation energy), and which states had it isn't recorded. The shift can also miss much of a degenerate level's lowering, which matters most in small radicals of heavy metals. Adiabatic values and thresholds are for 0 K, with the same unscaled zero-point energies. Vertical ones have none. An affinity is positive where the anion lies below the neutral.", "neutrals_whose_search_was_refined_in_PBE0-D3(BJ)_in_dft": ["TiCl"]}, "checks_against_measurements": ["On 24 measured vertical ionisation energies of transition metals' compounds (d⁰ and d¹⁰ halides and oxides, metallocenes and two carbonyls), ωB97M-V is off by a mean of 0.22 eV (2.3%), which passes the limit of 5% that was set beforehand, as do its trends. It had no case like this one, so this counts as unchecked.", "On 23 measured adiabatic ionisation energies of transition metals' compounds (small oxides, carbonyls, Cp compounds and three monofluorides), ωB97M-V is off by a mean of 0.22 eV (2.9%), which passes the limit of 5% that was set beforehand, as do its trends. It had no case like this one, so this counts as unchecked.", "On 36 measured adiabatic electron affinities of transition metals' compounds (mostly oxides and carbonyls, with only two halides), ωB97M-V is off by a mean of 0.20 eV (9.8%), which passes the limit of 12% that was set beforehand, as do its trends. It had no case like this one, so this counts as unchecked.", "On 14 measured vertical detachment energies (two thirds of them of metal halides' closed-shell anions), ωB97M-V is off by a mean of 0.13 eV (2.7%), but that is too few to judge. It gave no value for 1 more. Its mean signed error is -2.0%, and its largest is 0.22 eV. Its differences between related molecules are 17% off, and 5 of the 5 that are clearly not zero have the right sign. The other methods' mean errors are PBE0-D3(BJ) 11.1% on 14, r²SCAN-D4 15.0% on 14, B2GP-PLYP-D3(BJ) 5.4% on 14, CCSD(T) 1.2% on 14.", "On 16 measured thresholds of dissociative ionisation (of halomethanes, three hydrides and three carbonyls), ωB97M-V is off by a mean of 0.25 eV (2.1%), which passes the limit of 3% that was set beforehand, as do its trends. It had no case like this one, so this counts as unchecked.", "Vertical affinities and the other thresholds have no check of their own."], "check_of_the_search": "120 of these molecules, of up to 25 atoms, were drawn at random and calculated again from other starts, with twice the search. Of 63 main-group ones, 59 kept their ionisation energies and adiabatic affinity within 0.05 eV (about 0.5% of an ionisation energy), and in 1 a value changed by over 0.2 eV or only one search found the ion. Of 57 with a transition metal, 54 kept their ionisation energies and adiabatic affinity within 0.05 eV (about 0.5% of an ionisation energy), and in none a value changed by over 0.2 eV or only one search found the ion.", "check_in_a_second_code": "Psi4 1.11 repeated ωB97M-V's single points for 56 small molecules drawn at random, from its own first guess and with no search for the electronic state. Of 99 adiabatic ionisation energies and affinities, 88 agree within 0.02 eV (about 0.2% of an ionisation energy, or 1% of an affinity), and 9 differ by over 0.1 eV. In 8 of those Psi4's total energies are the higher, as they would be if it stopped in a higher state. The median difference is 0.3 meV. ", "doubts": ["Some of these results are doubtful; see the notes after them."], "ionisation": {"vertical_ionisation_energy": {"eV": {"ωB97M-V": 8.79, "PBE0-D3(BJ)": 8.69, "r²SCAN-D4": 8.41, "B2GP-PLYP-D3(BJ)": 8.24, "CCSD(T)": 8.33}, "agreement": "They agree on its sign, and span 0.55 eV (6% of ωB97M-V's).", "of_which_eV": {"spin–orbit": 0.0}}, "adiabatic_ionisation_energy": {"eV": {"ωB97M-V": 8.17, "PBE0-D3(BJ)": 8.06, "r²SCAN-D4": 7.83, "B2GP-PLYP-D3(BJ)": 7.78, "CCSD(T)": 7.83}, "agreement": "They agree on its sign, and span 0.39 eV (5% of ωB97M-V's).", "of_which_eV": {"zero-point": 0.02, "spin–orbit": 0.0}}, "the_ion's_relaxation_from_the_neutral's_structure_in_ωB97M-V_eV": -0.65, "the_orbital_that_is_emptied_in_ωB97M-V": {"percent_on": {"Ti 3d": 88, "Cl 3p": 4, "beyond the free atoms' filled and partly filled shells": 6}, "rms_radius_Å": 1.1, "without_that_electron_it_is_a": "singlet"}}, "attachment": {"vertical_electron_affinity": {"eV": {"ωB97M-V": 1.31, "PBE0-D3(BJ)": 1.46, "r²SCAN-D4": 1.5, "B2GP-PLYP-D3(BJ)": 1.33, "CCSD(T)": 1.42}, "agreement": "They agree on its sign, and span 0.19 eV (15% of ωB97M-V's).", "of_which_eV": {"spin–orbit": 0.0}}, "adiabatic_electron_affinity": {"eV": {"ωB97M-V": 1.43, "PBE0-D3(BJ)": 1.56, "r²SCAN-D4": 1.63, "B2GP-PLYP-D3(BJ)": 1.46, "CCSD(T)": 1.55}, "agreement": "They agree on its sign, and span 0.20 eV (14% of ωB97M-V's).", "of_which_eV": {"zero-point": 0.01, "spin–orbit": 0.0}}, "anion's_vertical_detachment_energy": {"eV": {"ωB97M-V": 1.52, "PBE0-D3(BJ)": 1.65, "r²SCAN-D4": 1.66, "B2GP-PLYP-D3(BJ)": 1.5, "CCSD(T)": 1.58}, "agreement": "They agree on its sign, and span 0.16 eV (11% of ωB97M-V's).", "of_which_eV": {"spin–orbit": 0.0}}, "the_ion's_relaxation_from_the_neutral's_structure_in_ωB97M-V_eV": -0.11, "the_extra_electron's_orbital_in_the_relaxed_anion_in_ωB97M-V": {"percent_on": {"Ti 4s": 60, "Ti 3d": 18, "beyond the free atoms' filled and partly filled shells": 18}, "rms_radius_Å": 2.2, "without_that_electron_it_is_a": "doublet"}}, "breaking": {"a_threshold_is": "The least energy that an electron has to bring, for two parts at rest in their lowest forms. An ion can appear later than that, since no barrier or rate of breaking is calculated, and attachment happens only at the molecule's resonances, which aren't calculated either. A negative threshold means that the step gives out energy. To break a bond into neutrals or an ion pair, an electron usually has to excite the molecule first, which can take several eV more than the energy given. Only the breaks that are listed were calculated, and another, such as one within a ligand or the loss of H2 or HX, may need less.", "breaks": [{"parts": [{"species": "TiCl", "name": "titanium monochloride", "spins": {"TiCl": "quartet", "TiCl⁺": "triplet", "TiCl⁻": "triplet"}, "in_ωB97M-V_eV": {"adiabatic ionisation energy": 6.91, "adiabatic electron affinity": 1.16}}, {"species": "O", "name": "oxygen atom", "spins": {"O": "triplet", "O⁺": "quartet", "O⁻": "doublet"}, "in_ωB97M-V_eV": {"adiabatic ionisation energy": 13.79, "adiabatic electron affinity": 1.47}}], "thresholds": [{"bond dissociation energy at 0 K": "TiOCl → TiCl + O", "eV": {"ωB97M-V": 6.87, "PBE0-D3(BJ)": 6.74, "r²SCAN-D4": 7.06, "B2GP-PLYP-D3(BJ)": 7.16, "CCSD(T)": 7.22}, "agreement": "They agree on its sign, and span 0.48 eV (7% of ωB97M-V's).", "of_which_eV": {"zero-point": -0.07, "spin–orbit": 0.0}}, {"dissociative ionisation": "e⁻ + TiOCl → TiCl⁺ + O + 2 e⁻", "eV": {"ωB97M-V": 13.79, "PBE0-D3(BJ)": 13.8, "r²SCAN-D4": 14.24, "B2GP-PLYP-D3(BJ)": 14.12, "CCSD(T)": 14.22}, "agreement": "They agree on its sign, and span 0.45 eV (3% of ωB97M-V's).", "of_which_eV": {"zero-point": -0.07, "spin–orbit": 0.0}, "dissociation_energy_of_TiOCl⁺_into_these_in_ωB97M-V_eV": 5.62}, {"dissociative ionisation": "e⁻ + TiOCl → TiCl + O⁺ + 2 e⁻", "eV": {"ωB97M-V": 20.66, "PBE0-D3(BJ)": 20.57, "r²SCAN-D4": 20.75, "B2GP-PLYP-D3(BJ)": 20.8, "CCSD(T)": 20.72}, "agreement": "They agree on its sign, and span 0.23 eV (1% of ωB97M-V's).", "of_which_eV": {"zero-point": -0.07, "spin–orbit": 0.0}, "dissociation_energy_of_TiOCl⁺_into_these_in_ωB97M-V_eV": 12.49}, {"dissociative attachment": "e⁻ + TiOCl → TiCl⁻ + O", "eV": {"ωB97M-V": 5.71, "PBE0-D3(BJ)": 5.76, "r²SCAN-D4": 6.18, "B2GP-PLYP-D3(BJ)": 6.03, "CCSD(T)": 5.93}, "agreement": "They agree on its sign, and span 0.47 eV (8% of ωB97M-V's).", "of_which_eV": {"zero-point": -0.08, "spin–orbit": 0.0}, "dissociation_energy_of_TiOCl⁻_into_these_in_ωB97M-V_eV": 7.14}, {"dissociative attachment": "e⁻ + TiOCl → TiCl + O⁻", "eV": {"ωB97M-V": 5.4, "PBE0-D3(BJ)": 5.37, "r²SCAN-D4": 5.57, "B2GP-PLYP-D3(BJ)": 5.78, "CCSD(T)": 5.83}, "agreement": "They agree on its sign, and span 0.46 eV (9% of ωB97M-V's).", "of_which_eV": {"zero-point": -0.07, "spin–orbit": 0.0}, "dissociation_energy_of_TiOCl⁻_into_these_in_ωB97M-V_eV": 6.84}, {"ion pair": "e⁻ + TiOCl → TiCl⁺ + O⁻ + e⁻", "eV": {"ωB97M-V": 12.32, "PBE0-D3(BJ)": 12.43, "r²SCAN-D4": 12.75, "B2GP-PLYP-D3(BJ)": 12.74, "CCSD(T)": 12.83}, "agreement": "They agree on its sign, and span 0.51 eV (4% of ωB97M-V's).", "of_which_eV": {"zero-point": -0.07, "spin–orbit": 0.0}}]}, {"parts": [{"species": "TiO", "name": "titanium monoxide", "spins": {"TiO": "triplet", "TiO⁺": "doublet", "TiO⁻": "doublet"}, "in_ωB97M-V_eV": {"adiabatic ionisation energy": 6.77, "adiabatic electron affinity": 1.22}}, {"species": "Cl", "name": "chlorine atom", "spins": {"Cl": "doublet", "Cl⁺": "triplet", "Cl⁻": "singlet"}, "in_ωB97M-V_eV": {"adiabatic ionisation energy": 12.99, "adiabatic electron affinity": 3.59}}], "thresholds": [{"bond dissociation energy at 0 K": "TiOCl → TiO + Cl", "eV": {"ωB97M-V": 4.7, "PBE0-D3(BJ)": 4.52, "r²SCAN-D4": 4.56, "B2GP-PLYP-D3(BJ)": 4.58, "CCSD(T)": 4.63}, "agreement": "They agree on its sign, and span 0.18 eV (4% of ωB97M-V's).", "of_which_eV": {"zero-point": -0.03, "spin–orbit": -0.04}}, {"dissociative ionisation": "e⁻ + TiOCl → TiO⁺ + Cl + 2 e⁻", "eV": {"ωB97M-V": 11.47, "PBE0-D3(BJ)": 11.48, "r²SCAN-D4": 11.58, "B2GP-PLYP-D3(BJ)": 11.38, "CCSD(T)": 11.48}, "agreement": "They agree on its sign, and span 0.20 eV (2% of ωB97M-V's).", "of_which_eV": {"zero-point": -0.03, "spin–orbit": -0.04}, "dissociation_energy_of_TiOCl⁺_into_these_in_ωB97M-V_eV": 3.31}, {"dissociative ionisation": "e⁻ + TiOCl → TiO + Cl⁺ + 2 e⁻", "eV": {"ωB97M-V": 17.69, "PBE0-D3(BJ)": 17.49, "r²SCAN-D4": 17.58, "B2GP-PLYP-D3(BJ)": 17.46, "CCSD(T)": 17.53}, "agreement": "They agree on its sign, and span 0.23 eV (1% of ωB97M-V's).", "of_which_eV": {"zero-point": -0.03, "spin–orbit": -0.01}, "dissociation_energy_of_TiOCl⁺_into_these_in_ωB97M-V_eV": 9.52}, {"dissociative attachment": "e⁻ + TiOCl → TiO⁻ + Cl", "eV": {"ωB97M-V": 3.48, "PBE0-D3(BJ)": 3.48, "r²SCAN-D4": 3.62, "B2GP-PLYP-D3(BJ)": 3.48, "CCSD(T)": 3.31}, "agreement": "They agree on its sign, and span 0.31 eV (9% of ωB97M-V's).", "of_which_eV": {"zero-point": -0.04, "spin–orbit": -0.04}, "dissociation_energy_of_TiOCl⁻_into_these_in_ωB97M-V_eV": 4.91}, {"dissociative attachment": "e⁻ + TiOCl → TiO + Cl⁻", "eV": {"ωB97M-V": 1.11, "PBE0-D3(BJ)": 1.0, "r²SCAN-D4": 0.99, "B2GP-PLYP-D3(BJ)": 1.07, "CCSD(T)": 1.11}, "agreement": "They agree on its sign, and span 0.12 eV (11% of ωB97M-V's).", "of_which_eV": {"zero-point": -0.03, "spin–orbit": 0.0}, "dissociation_energy_of_TiOCl⁻_into_these_in_ωB97M-V_eV": 2.55}, {"ion pair": "e⁻ + TiOCl → TiO⁺ + Cl⁻ + e⁻", "eV": {"ωB97M-V": 7.89, "PBE0-D3(BJ)": 7.96, "r²SCAN-D4": 8.01, "B2GP-PLYP-D3(BJ)": 7.88, "CCSD(T)": 7.96}, "agreement": "They agree on its sign, and span 0.13 eV (2% of ωB97M-V's).", "of_which_eV": {"zero-point": -0.03, "spin–orbit": 0.0}}]}], "notes": ["In ωB97M-V the lowest dissociative ionisation here is e⁻ + TiOCl → TiO⁺ + Cl + 2 e⁻, at 11.47 eV. It's the lowest in the other methods too.", "In ωB97M-V the lowest dissociative attachment here is e⁻ + TiOCl → TiO + Cl⁻, at 1.11 eV. It's the lowest in the other methods too."]}, "structures": [{"species": "TiOCl", "spin": "doublet", "⟨S²⟩_in_ωB97M-V": 0.76, "starts_relaxed": {"by the learned potential": 8, "by DFT": 5}, "in_ωB97X-D3(BJ)": {"parts": [{"part": "Ti", "count": 1, "Hirshfeld_charge_e": 0.76, "Hirshfeld_spin": 1.04}, {"part": "O", "count": 1, "distances_Å": {"Ti–O": 1.608}, "Hirshfeld_charge_e": -0.45, "Hirshfeld_spin": -0.05}, {"part": "Cl", "count": 1, "distances_Å": {"Ti–Cl": 2.305}, "Hirshfeld_charge_e": -0.31, "Hirshfeld_spin": 0.01}], "angles_degrees": {"Cl–Ti–O": [137]}, "zero_point_energy_eV": 0.099, "harmonic_wavenumbers_cm⁻¹": "109 403 1077", "atoms_Å": "Ti 0.000 0.000 0.000; O -0.493 -1.530 -0.022; Cl 1.745 1.186 0.929"}}, {"species": "TiOCl⁺", "spin": "singlet", "spins_relaxed": ["singlet", "triplet"], "starts_relaxed": {"by the learned potential": 24, "by DFT": 9}, "in_ωB97X-D3(BJ)": {"parts": [{"part": "Ti", "count": 1, "Hirshfeld_charge_e": 1.21}, {"part": "O", "count": 1, "distances_Å": {"Ti–O": 1.543}, "Hirshfeld_charge_e": -0.22}, {"part": "Cl", "count": 1, "distances_Å": {"Ti–Cl": 2.129}, "Hirshfeld_charge_e": 0.01}], "angles_degrees": {"Cl–Ti–O": [110]}, "zero_point_energy_eV": 0.123, "harmonic_wavenumbers_cm⁻¹": "238 544 1200", "atoms_Å": "Ti 0.000 0.000 0.000; O -0.288 -1.511 0.127; Cl 1.772 0.491 1.073"}}, {"species": "TiOCl⁻", "spin": "triplet", "⟨S²⟩_in_ωB97M-V": 2.01, "spins_relaxed": ["singlet", "triplet"], "electronic_energies_of_other_low_spins_over_this_one_eV": {"singlet": {"ωB97M-V": 0.12, "PBE0-D3(BJ)": 0.18, "r²SCAN-D4": 0.19, "B2GP-PLYP-D3(BJ)": 0.16, "note": "This is a mixture of spins (⟨S²⟩ is 0.91 in ωB97M-V), so the pure singlet's gap may differ much. It's probably about twice as large."}}, "starts_relaxed": {"by the learned potential": 40, "by DFT": 16}, "in_ωB97X-D3(BJ)": {"parts": [{"part": "Ti", "count": 1, "Hirshfeld_charge_e": -0.02, "Hirshfeld_spin": 1.99}, {"part": "O", "count": 1, "distances_Å": {"Ti–O": 1.647}, "Hirshfeld_charge_e": -0.56, "Hirshfeld_spin": -0.03}, {"part": "Cl", "count": 1, "distances_Å": {"Ti–Cl": 2.382}, "Hirshfeld_charge_e": -0.42, "Hirshfeld_spin": 0.04}], "angles_degrees": {"Cl–Ti–O": [128]}, "zero_point_energy_eV": 0.09, "harmonic_wavenumbers_cm⁻¹": "143 332 975", "atoms_Å": "Ti 0.000 0.000 0.000; O -0.396 -1.598 0.020; Cl 1.877 1.046 1.028"}}], "notes_on_the_results": {"doubts": ["ωB97M-V is 0.51 eV from CCSD(T) for e⁻ + TiOCl → TiCl⁺ + O⁻ + e⁻ (and over 0.35 eV for the vertical ionisation energy and 2 more thresholds), so the main value is unsure.", "CCSD(T) is unsure, since its triples move it by 0.86 eV for e⁻ + TiOCl → TiCl + O⁺ + 2 e⁻ (and over 0.6 eV for 5 more thresholds).", "In r²SCAN-D4, TiOCl at the anion's structure slid away from the electronic state that it started in."]}, "run_times": ["search over shapes, conformers and spins, with the learned potential OrbMol-v2, 2 runs (2 to 3 atoms): 11 to 13 s each on 4 vCPUs (AMD EPYC).", "ωB97X-D3(BJ) relaxations of a neutral species, with its vibrations, and its single points in four functionals and with spin–orbit coupling, and its ions at that structure, its Hartree–Fock orbitals and its dipole in small fields, in PySCF, 5 runs (1 to 3 atoms): 20 to 356 s each on 4 vCPUs (AMD EPYC).", "CCSD(T) in a quadruple-zeta basis, in PySCF, 3 runs (3 atoms): 30 to 456 s each on 8 vCPUs (AMD EPYC).", "search over the ions' shapes, conformers and spins, with the learned potential OrbMol-v2 (3 atoms): 16 s on 4 vCPUs (AMD EPYC).", "ωB97X-D3(BJ) relaxations of a cation, with its vibrations, and its single points in four functionals and with spin–orbit coupling, in PySCF, 5 runs (1 to 3 atoms): 7 to 162 s each on 4 vCPUs (AMD EPYC).", "ωB97X-D3(BJ) relaxations of an anion, with its vibrations, and its single points in four functionals and with spin–orbit coupling, in PySCF, 5 runs (1 to 3 atoms): 10 to 410 s each on 4 vCPUs (AMD EPYC, Intel Xeon).", "CCSD(T) in a quadruple-zeta basis, in PySCF, 12 runs (1 to 2 atoms): 5 to 219 s each on 4 vCPUs (AMD EPYC, Intel Xeon)."]}